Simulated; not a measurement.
{"property": "binding energies and charge levels of a defect pair", "host": "silicon", "formula": "Si", "space_group": "Fd-3m", "defect": "In on a site of Si next to an interstitial C", "symbol": "In_Si–C_i", "method": "The defects' values and the gaps are calculated by DFT, and not measured. The main ones are the hybrid HSE06's, with r²SCAN's beside them where those were obtained. The program is the DFT code, a plane-wave PAW code, at 420 eV, with one mean-value k-point in each supercell. In every functional the cell is held at r²SCAN's lattice, and the host's sites and the distances between them are r²SCAN's. At each charge r²SCAN relaxed many starts in the small cell (sites, bonds made or broken, spins and random moves), and the best of those in the main cell. HSE06 then relaxed the best few at the charges that might be stable, with further starts where a carrier might settle on one atom. In the main cell the lowest states' energies add r²SCAN's change from that k-point to a 2×2×2 mesh. Charged cells have Kumagai and Oba's correction (Phys. Rev. B 89, 195205), by our own code, with the static permittivity. Band edges are the perfect crystal's in the same functional, a hybrid's from a coarse mesh plus r²SCAN's change to a fine one, and they aren't shifted to the measured gap. As a check of the size, r²SCAN's lowest structures were relaxed again in the large cell. There is no spin–orbit coupling, dispersion term or vibrational energy. Each run's spin is collinear and fixed. Open shells with no net spin were tried only on dangling bonds in a covalent crystal, or where some moments had turned over by themselves. Holes on separate anions were mostly tried only with parallel spins, so their net spin is undecided.", "known_error": "Against 60 measured levels of pairs, most of them in Si and none a deep one in an oxide, this method's HSE06 missed by 0.09 eV on average and by at most 0.42, so close levels or spins may be in the wrong order, and 14 of the 60 came out metastable or at or beyond a band's edge. Against 18 measured binding energies HSE06 missed by 0.21 eV on average and by at most 0.74, nearly always binding too strongly. Other functionals' values weren't checked against measurements. Levels in wide-gap oxides and nitrides are probably less sure, since they move with the share of exact exchange. The large cell moved about 95% of r²SCAN's levels and bindings by 0.09 eV or less, though it tends to move a layered host's further. Searching 61 defects again, with three times the random moves, found a lower state in HSE06 for 5 of them, by 0.2 to 0.5 eV, and at 7 of 183 stable charges.", "definitions": "The two parts are nearest neighbours of their kinds of site, and an interstitial lies beside its partner or on an atom beside it. A binding energy is the separate parts' energy less the pair's, so it's positive where they attract. At a fixed charge the parts share it in the cheapest way that their counted states allow, which may leave a hole (h⁺) or an electron (e⁻) to the crystal. At a given Fermi level each has its own stable charge, and electrons come and go at that level. A neutral defect is the lowest of its neutral state and its charged ones with their carriers given to the crystal, at the band's edge or self-trapped. Each charge has the lowest sites, shape and spin that were found for it, so a level may join states on unlike sites. Levels are thermodynamic. Stable charges, structures and unlabelled values are HSE06's. A level at or just beyond an edge is of a localised state, and may lie inside the real gap, above all where HSE06's is too narrow. Another functional's values are for the same charges, from its own valence band, and may lie outside its own gap. They're left out where no such state was obtained in it, or its lowest isn't counted. A state isn't counted if a carrier has over 30% of its weight spread on the far half of the atoms, so shallow, hydrogen-like levels are missing, and such a donor or acceptor shows as charged across the gap. Nor is one in which the host breaks down at an extreme charge, by joining its anions with more holes than the parts bring or by further atoms leaving their sites, though most that have a milder charge's shape do count, as do most pairs with v_O at +2. Such states weren't searched in full. A state's energy is its cell's less the perfect cell's, with its electrons exchanged at the valence band's top and no reservoir for its atoms. Its nearest atoms are in Å from its middle. An atom's moment is the spin in its share of the cell, which can be a neighbour's dangling bond's. A small v is a vacancy.", "notes_with_values_in_HSE06_unless_they_name_another_method": [], "band_gap_eV": {"HSE06": 1.14, "r2SCAN": 0.77}, "binding_energies": {"at_fixed_charge": [{"reaction": "In_Si(-1) + C_i(+1) → In_Si–C_i(0)", "binding_eV": {"HSE06": 1.15, "r2SCAN": 1.13, "r2SCAN_in_the_large_cell": 1.13}}, {"reaction": "In_Si(-1) + C_i(0) → In_Si–C_i(-1)", "binding_eV": {"HSE06": 0.82, "r2SCAN": 0.82, "r2SCAN_in_the_large_cell": 0.82}}], "by_fermi_level_in_HSE06": [{"fermi_level": "the valence band's top", "reaction": "In_Si(0) + C_i(+1) + e⁻ → In_Si–C_i(0)", "binding_eV": {"HSE06": 1.02}}, {"fermi_level": "mid-gap", "reaction": "In_Si(-1) + C_i(0) → In_Si–C_i(0) + e⁻", "binding_eV": {"HSE06": 0.91}}, {"fermi_level": "the conduction band's bottom", "reaction": "In_Si(-1) + C_i(-1) → In_Si–C_i(-1) + e⁻", "binding_eV": {"HSE06": 0.69}}], "between_neutral_defects_in_HSE06": {"binding_eV": {"HSE06": 1.35}, "with_their_carriers_in_the_crystal": []}}, "stable_charges_in_HSE06": [0, -1], "charge_transition_levels": [{"transition": "(0/-1)", "above_valence_band_eV": {"HSE06": 0.66, "r2SCAN": 0.44, "r2SCAN_in_the_large_cell": 0.43}, "below_conduction_band_in_HSE06_eV": 0.48}], "parts_alone": {"In_Si": {"stable_charges_in_HSE06": [0, -1], "charge_transition_levels": [{"transition": "(0/-1)", "above_valence_band_eV": {"HSE06": 0.14}, "below_conduction_band_in_HSE06_eV": 1.01}]}, "C_i": {"stable_charges_in_HSE06": [1, 0, -1], "charge_transition_levels": [{"transition": "(+1/0)", "above_valence_band_eV": {"HSE06": 0.33, "r2SCAN": 0.13, "r2SCAN_in_the_large_cell": 0.12}, "below_conduction_band_in_HSE06_eV": 0.82}, {"transition": "(0/-1)", "above_valence_band_eV": {"HSE06": 1.01, "r2SCAN": 0.7, "r2SCAN_in_the_large_cell": 0.69}, "below_conduction_band_in_HSE06_eV": 0.13}]}}, "states": [{"method": "HSE06, with r²SCAN's change to the finer mesh in its energy", "charge": 1, "stable_for_fermi_levels_eV": null, "net_spin_μB": 0, "structure": "One C lies between the sites, with 4 Si at 1.81 to 1.96 Å. One In lies on a 4-fold site of Si, with 4 Si at 2.52 to 3.12 Å. Those two atoms are 4.64 Å apart.", "energy_eV": {"HSE06": -5211.835}, "of_which_Kumagai_Oba_correction_eV": 0.151}, {"method": "HSE06, with r²SCAN's change to the finer mesh in its energy", "charge": 0, "stable_for_fermi_levels_eV": [0.0, 0.66], "net_spin_μB": 1, "structure": "One C lies between the sites, with 3 Si at 1.79 to 1.83 Å. One In lies 0.34 Å from a 4-fold site of Si, with 5 Si at 2.53 to 3.02 Å. Those two atoms are 3.92 Å apart. Of the host's other atoms, these have drawn apart: Si–Si from 2.36 to 3.28 Å. Its largest moments, in μB, are 0.56 on C.", "energy_eV": {"HSE06": -5212.056}, "of_which_Kumagai_Oba_correction_eV": 0, "nearest_atoms": ["C -1.32 1.32 -0.58", "In 1.32 -1.32 0.58", "Si -0.79 0.79 1.05", "Si -2.55 2.55 -1.09", "Si -0.12 0.12 -1.25", "Si 3.01 -0.07 2.00", "Si 0.08 -3.01 2.00", "Si 2.85 -2.85 -0.90", "Si -3.96 1.15 -2.32", "Si -1.15 3.96 -2.32"]}, {"method": "HSE06, with r²SCAN's change to the finer mesh in its energy", "charge": -1, "stable_for_fermi_levels_eV": [0.66, 1.14], "net_spin_μB": 0, "structure": "One C lies between the sites, with 3 Si at 1.75 to 1.78 Å. One In lies 0.38 Å from a 4-fold site of Si, with 5 Si at 2.54 to 3.06 Å. Those two atoms are 3.88 Å apart. Of the host's other atoms, these have drawn apart: Si–Si from 2.36 to 3.18 Å.", "energy_eV": {"HSE06": -5211.396}, "of_which_Kumagai_Oba_correction_eV": 0.045, "nearest_atoms": ["C -1.31 1.31 -0.58", "In 1.31 -1.31 0.58", "Si -0.84 0.83 1.04", "Si -2.51 2.52 -1.08", "Si -0.13 0.13 -1.21", "Si 3.02 -0.09 2.02", "Si 0.10 -3.02 2.02", "Si 2.86 -2.86 -0.86", "Si -3.95 1.17 -2.29", "Si -1.16 3.96 -2.29"]}], "search": {"charges_tried": [-3, -2, -1, 0, 1, 2, 3, 4, 5], "r2SCAN_relaxations_in_the_small_cell": 581, "r2SCAN_relaxations_in_the_main_cell": 49, "HSE06_relaxations": 8}, "host_crystal": {"lattice": "relaxed in r²SCAN", "primitive_cell_Å": ["0.0000 2.7221 -2.7221", "-2.7221 -2.7221 0.0000", "0.0000 2.7221 2.7221"], "atoms_Å": ["Si -2.0415 0.6805 -2.0416", "Si -0.6805 2.0416 2.0416"], "static_permittivity_in_r2SCAN_xx_yy_zz": [11.7, 11.7, 11.7], "supercells": {"small": {"atoms": 64, "nearest_image_Å": 10.9}, "main": {"atoms": 216, "nearest_image_Å": 16.3, "matrix": [[-3, -6, -3], [-3, 0, 3], [-3, 0, -3]], "k_point": [0.23, -0.23, -0.25]}, "large": {"atoms": 512, "nearest_image_Å": 21.8}}}, "run_times": ["search of many r²SCAN relaxations, four at a time, in the small cell, 14 runs (64 to 65 atoms): 480 to 1,455 s each on 16 vCPUs (AMD EPYC, Intel Xeon).", "r²SCAN relaxation, in the main cell, 50 runs: 70 to 559 s each on 8 vCPUs (AMD EPYC, Intel Xeon).", "HSE06 band edges, in the primitive cell (2 atoms): 7 s on 32 vCPUs (AMD EPYC).", "r²SCAN band edges, in the primitive cell, 2 runs (2 atoms): 6 to 14 s each on 32 vCPUs (AMD EPYC).", "HSE06 relaxation, in the main cell, 9 runs: 7 to 22 s each on one H100.", "r²SCAN single point, in the main cell on 2×2×2 k-points, 15 runs: 87 to 319 s each on 16 vCPUs (AMD EPYC).", "r²SCAN single point, in the main cell, 6 runs: 63 to 175 s each on 8 vCPUs (AMD EPYC).", "r²SCAN relaxation, in the large cell: 113 s on 32 vCPUs (AMD EPYC).", "r²SCAN relaxation, in the large cell, 3 runs: 9 to 15 s each on one H100."]}